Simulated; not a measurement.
{"formula": "Cs6Cl5", "space_group": "C2/m", "property": "effective masses", "method": {"name": "r²SCAN+rVV10 without spin–orbit coupling or phonons, as the bare bands' conductivity masses, averaged over each edge's carriers at 300 K", "program": "The DFT code and BoltzTraP2 26.3.1", "known_error": "We have no test on magnets or on bands as narrow as its holes', whose masses depend strongly on the functional, and whose real carriers often hop as small polarons."}, "notes": ["A carrier's mass is the harmonic mean over directions.", "The distance to the next band is the least at one k-point, among the states within 0.1 eV of the edge.", "The moments are held in their order, which a real crystal may have lost at 300 K. Another order, even of nearly the same energy, can halve or double a heavy mass.", "The remaining notes are on the crystal's structure and ground state.", "r²SCAN+rVV10 can choose the wrong magnetic order, or give one to a crystal that really has none."], "values": {"electron_mass_mₑ": 1.7, "electron_masses_by_direction_mₑ": {"along a": 1.1, "normal to the ab plane": 2.1, "along b": 2.6}, "electron_density_of_states_mass_mₑ": 2.7, "effective_density_of_conduction_states_at_300_K_per_cm3": 1.1e+20, "distance_to_the_next_conduction_band_of_its_spin_eV": 0.41, "hole_mass_mₑ": 3.0, "hole_masses_by_direction_mₑ": {"normal to the bc plane": 2.1, "along c": 3.6, "along b": 4.4}, "hole_density_of_states_mass_mₑ": 2.7, "effective_density_of_valence_states_at_300_K_per_cm3": 1.1e+20, "distance_to_the_next_valence_band_of_its_spin_eV": "over 3"}, "structure": {"cell": {"a": 8.523, "b": 14.768, "c": 8.525, "beta": 109.48}, "sites": [["Cs", "4i", 0.2471, 0, 0.752], ["Cs", "8j", 0.2476, 0.1684, 0.2483], ["Cl", "2a", 0, 0, 0], ["Cl", "4g", 0, 0.3339, 0], ["Cl", "4h", 0, 0.1668, 0.5]], "relaxed_in": "r²SCAN+rVV10", "starting_structure": "a calculated one from the Alexandria database"}, "ground_state": {"method": "r²SCAN+rVV10", "program": "dft", "energy_above_hull_meV_per_atom": 53, "magnetic_order": "antiferromagnetic"}, "notes_on_the_results": {"notes": ["Holes: 2.07 mₑ normal to the bc plane, 3.57 along c and 4.40 along b, with a harmonic mean of 3.03. Their density-of-states mass, with all bands and valleys, is 2.71 mₑ. At the edge's own wavevector, the next band of its spin lies 4.78 eV lower. Among the states within 0.1 eV of the edge, that vertical distance falls to about 4.65 eV.", "The magnetic cell is twice as large as the crystal's primitive cell. That folds the bands, so the next band can be the same one, brought from another wavevector.", "The remaining notes are on the crystal's structure and ground state.", "Each spin is spread over several atoms or lies between them. The spin density's absolute value adds up to 0.95 μB per formula unit, and the moments within atomic spheres, without their signs, to 0.11. The state that counts as parallel spins has a net moment of 1.00 μB per formula unit."]}, "run_times": {"this_property": ["r²SCAN+rVV10 single point with band energies, 5 runs (22 atoms, 48 k-points, spin-polarised): from 27 s (bands at 21 k-points) to 7.9 min (bands at 320 k-points) on 16 vCPUs (Intel Xeon), summing to 15 min.", "BoltzTraP2, band interpolation and Boltzmann transport (22 atoms, 6 bands, 399 irreducible k-points): 3 s on 4 vCPUs (Intel Xeon).", "Together these used 3.9 vCPU-hours."]}}